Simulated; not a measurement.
{"formula": "CH6MnN10", "space_group": "P2_1/c", "property": "magnetic ordering temperature, exchange couplings and magnons", "method": {"name": "r²SCAN linear response, with a classical Monte Carlo", "program": "The DFT code and UppASD 6.0.2", "known_error": "On insulators it came within a fifth of the measured ordering temperature for 10 of 16 in our first test, but within a quarter for only 3 of 11 in a second, where it gave 0.5 to 5 times the measured one."}, "notes": ["The spins are turned slightly, with all the electrons free to relax, and the energy is mapped on E = −Σ J e·e over pairs of unit vectors, so a positive J favours parallel spins.", "The magnons are from linear spin-wave theory without anisotropy.", "The response is on a k-mesh of 24 points, with 732 empty bands and a smearing of 0.05 eV.", "The Curie–Weiss temperature is much rougher than an ordering temperature, and can have the wrong sign where couplings compete.", "A coupling's neighbours are the number of such pairs that an atom of its first site has, on average.", "With the same couplings, quantum spins S would have mean-field and Curie–Weiss temperatures (S + 1)/S times as large as these classical ones.", "For Cr, Mn, Fe and Ni, r²SCAN's couplings are about 1.1 to 1.7 times too strong (judging by Alaei et al., arXiv:2504.15764). Classical spins order too low, which partly hides that in the temperature.", "The remaining notes are on the crystal's structure and ground state.", "r²SCAN makes azides too stable beside N₂. So an azide can seem stable though the real one would release energy by giving off N₂.", "Without a U, the gap in r²SCAN+rVV10 of a compound with moments on an open d shell can be several times too narrow.", "r²SCAN+rVV10 can choose the wrong magnetic order, or give one to a crystal that really has none."], "caution": "The crystal's structure or ground state is in some doubt; see the notes after the results.", "values": {"neel_temperature_K": 190, "mean_field_temperature_K": 266, "curie_weiss_temperature_K": -272, "model_keeps_the_order": true, "magnon_bandwidth_meV": 28, "fastest_magnon_speed_km_per_s": 17, "slowest_magnon_speed_km_per_s": 12, "mean_spins_with_what_they_induce_μB": {"Mn": 4.92}, "chief_couplings": [{"pair": "Mn–Mn", "distance_Å": 5.94, "neighbours": 2, "spins": "opposed", "J_meV": -11.9}, {"pair": "Mn–Mn", "distance_Å": 5.98, "neighbours": 2, "spins": "opposed", "J_meV": -10.6}, {"pair": "Mn–Mn", "distance_Å": 6.14, "neighbours": 2, "spins": "opposed", "J_meV": -12.2}, {"pair": "Mn–Mn", "distance_Å": 6.41, "neighbours": 1, "spins": "parallel", "J_meV": -0.37}]}, "structure": {"cell": {"a": 8.789, "b": 7.275, "c": 12.279, "beta": 103.11}, "sites": [["Mn", "4e", 0.2286, 0.2438, 0.1775], ["C", "4e", 0.3045, 0.7146, 0.9491], ["N", "4e", 0.0205, 0.0894, 0.1918], ["N", "4e", 0.0266, 0.54, 0.2312], ["N", "4e", 0.0746, 0.0134, 0.655], ["N", "4e", 0.1626, 0.197, 0.0007], ["N", "4e", 0.1916, 0.7373, 0.5179], ["N", "4e", 0.23, 0.21, 0.9288], ["N", "4e", 0.2978, 0.2208, 0.857], ["N", "4e", 0.3673, 0.5049, 0.692], ["N", "4e", 0.4202, 0.0802, 0.6615], ["N", "4e", 0.4743, 0.543, 0.7651], ["H", "4e", 0.0975, 0.6687, 0.4706], ["H", "4e", 0.1495, 0.6491, 0.0522], ["H", "4e", 0.2454, 0.6532, 0.5835], ["H", "4e", 0.2476, 0.6243, 0.8815], ["H", "4e", 0.3424, 0.6595, 0.4152], ["H", "4e", 0.4041, 0.6459, 0.0019]], "relaxed_in": "r²SCAN+rVV10", "starting_structure": "a measured one from the Crystallography Open Database"}, "ground_state": {"method": "r²SCAN+rVV10", "program": "dft", "energy_above_hull_meV_per_atom": 301, "magnetic_order": "antiferromagnetic"}, "notes_on_the_results": {"notes": ["In this calculation it is an insulator.", "All of one atom's couplings add up to: Mn +68.7 meV. In such a sum each counts as positive where it favours this order. The model fades them out between 7 and 14 Å, and each sum is of the faded ones, though the chief couplings are given whole. In the model, parallel spins lie 70 meV per spin above this order, with the structure held.", "In the model this order is stable against every small turn, so no spiral, canting or other order lies lower.", "The remaining notes are on the crystal's structure and ground state.", "Its volume ends 7% smaller than in the measured structure from which it began."]}, "run_times": {"this_property": ["r²SCAN single point (72 atoms, 24 k-points, spin-polarised, light settings): 17 s on 16 vCPUs (AMD EPYC).", "r²SCAN single point with exchange couplings (72 atoms, 24 k-points, spin-polarised): 9.8 min on 32 vCPUs (AMD EPYC).", "UppASD, classical Heisenberg Monte Carlo temperature scan with the model's ground state and spin waves (4 spins and 124 couplings per cell, supercells of some thousands of spins): 19 s on 16 vCPUs (AMD EPYC).", "Together these used 5.4 vCPU-hours."]}}